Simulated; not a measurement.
{"formula": "C2H18CdN2O12S2", "space_group": "P-1", "property": "spin–orbit splittings at the band edges", "method": {"name": "r²SCAN with spin–orbit coupling", "program": "dft", "known_error": "In our tests on 11 semiconductors with no atom heavier than tellurium, r²SCAN's split-off energies were typically 5% under the measured ones (in Carrier and Wei, arXiv:cond-mat/0403409), while its gaps are usually too narrow, and its spin splittings have had only one test against measurement (Sakano et al., arXiv:1205.3005)."}, "notes": ["The bands, and so the gap, were made self-consistent with spin–orbit coupling, with no atom moved.", "The crystal has an inversion, which with time reversal keeps every level twofold, so no band's spins are split.", "Coordinates of k are in the reciprocal axes of the conventional cell.", "The remaining notes are on the crystal's structure and ground state.", "In a crystal of molecules, the gap in r²SCAN+rVV10 was typically 35 to 45% narrower than by G₀W₀ in our tests."], "values": {"r²SCAN_gap_without_the_coupling_eV": 5.47, "r²SCAN_gap_with_the_coupling_eV": 5.47, "valence_top_at": "zone-boundary point k = (0.5, 0, 0.5)", "conduction_bottom_at": "Γ", "valence_spin_splitting_meV": 0, "valence_spin_splitting_coefficient_α_eV_Å": 0, "conduction_spin_splitting_meV": 0, "conduction_spin_splitting_coefficient_α_eV_Å": 0}, "structure": {"cell": {"a": 6.873, "b": 7.154, "c": 7.33, "alpha": 74.32, "beta": 70.49, "gamma": 78.03}, "sites": [["N", "2i", 0.324, 0.4969, 0.7583], ["H", "2i", 0.0368, 0.7385, 0.3682], ["H", "2i", 0.1558, 0.6089, 0.2122], ["H", "2i", 0.2018, 0.595, 0.7219], ["H", "2i", 0.2593, 0.9582, 0.6116], ["H", "2i", 0.2649, 0.3835, 0.8746], ["H", "2i", 0.3636, 0.339, 0.5438], ["H", "2i", 0.4172, 0.941, 0.7275], ["H", "2i", 0.4101, 0.5675, 0.8033], ["H", "2i", 0.4169, 0.6878, 0.3715], ["Cd", "1a", 0, 0, 0], ["C", "2i", 0.458, 0.4169, 0.5847], ["S", "2i", 0.2069, 0.2203, 0.2513], ["O", "2i", 0.0035, 0.7418, 0.6119], ["O", "2i", 0.0543, 0.7258, 0.2332], ["O", "2i", 0.1871, 0.189, 0.0649], ["O", "2i", 0.2752, 0.9169, 0.7452], ["O", "2i", 0.3204, 0.3923, 0.1949], ["O", "2i", 0.3241, 0.0449, 0.3449]], "relaxed_in": "r²SCAN+rVV10", "starting_structure": "a measured one from the Crystallography Open Database"}, "ground_state": {"method": "r²SCAN+rVV10", "program": "dft", "energy_above_hull_meV_per_atom": 53, "magnetic_order": "none"}, "notes_on_the_results": {"notes": ["Without the coupling, neither edge is a threefold level that lies clear of the other bands, so no split-off energy is given."]}, "run_times": {"this_property": ["r²SCAN single point, 2 runs (37 atoms): 6 s (36 k-points) and 15 s (144 k-points) on 16 vCPUs (AMD EPYC).", "r²SCAN single point with band energies, 2 runs (37 atoms, 36 k-points): 10 s (bands at 37 k-points) and 13 s (bands at 144 k-points) on 16 vCPUs (AMD EPYC).", "r²SCAN+SOC single point with band energies (37 atoms, 36 k-points, with a search for the band edges over many further k-points): 17 s on 16 vCPUs (AMD EPYC).", "Together these used 16 vCPU-minutes."]}}